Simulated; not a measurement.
{"formula": "C24H12B2N4O4", "space_group": "P-1", "property": "orbital make-up of the electronic states", "method": {"name": "r²SCAN+rVV10, with Löwdin's projections of the states", "program": "our DFT code", "known_error": "In our tests on 61 crystals, our DFT code and VASP agreed within 0.05 eV on a centre and 1 point on a share nine times in ten, but another choice of orbitals often changes a share by 10 to 60% of itself, and typically moves a centre by 0.1 eV, or by 0.3 for an early metal's d and 0.7 for a metal's p."}, "notes": ["Our DFT code projects the states on free atoms' orbitals, made orthogonal by Löwdin's method, and our own script averages over energy, so counts and shares are approximate.", "A shell's centre is the mean energy of the middle 80% of its filled states, over all its element's atoms, and its marks are the means around their 10% and 90% points. Its count includes its share of the bonds, so a formally empty shell has one too.", "What a shell has below the lowest energy that is counted, as in the 2s bands of N, O and F, is left out, so its count can be short.", "Energies are from the valence-band top, and states are counted down to −12 eV. A shell may have gaps between its marks, so its centre is a mean and needn't be a level. Weight in a distant band can pull a mark far out, and the centre too.", "The shares of the highest filled and the lowest empty state are means over any states that are degenerate with them. Those within 0.3 eV can differ, since a flatter band nearby can outweigh that state.", "The rest of the states lies in shells that aren't named, such as most elements' outer s, or in no orbital, as between the atoms."], "caution": "The crystal's structure or ground state is in some doubt; see the notes after the results.", "values": {"filled_shells": {"C 2p": {"electrons_per_atom": 2.7, "centre_eV": -5.02, "lower_mark_eV": -9.9, "upper_mark_eV": -1.1}, "H 1s": {"electrons_per_atom": 0.7, "centre_eV": -5.74, "lower_mark_eV": -9.7, "upper_mark_eV": -3.0}, "B 2p": {"electrons_per_atom": 1.5, "centre_eV": -4.72, "lower_mark_eV": -9.1, "upper_mark_eV": -1.5}, "O 2p": {"electrons_per_atom": 4.6, "centre_eV": -5.17, "lower_mark_eV": -9.5, "upper_mark_eV": -2.6}, "N 2p": {"electrons_per_atom": 3.5, "centre_eV": -3.67, "lower_mark_eV": -4.8, "upper_mark_eV": -2.3}}, "shares_within_0.3_eV_of_the_valence_band_top_percent": {"C 2p": 80, "O 2p": 12, "B 2p": 6, "N 2p": 1, "the rest": 1}, "shares_within_0.3_eV_of_the_conduction_band_bottom_percent": {"C 2p": 71, "N 2p": 27, "the rest": 1}, "shares_of_the_highest_filled_state_percent": {"C 2p": 80, "O 2p": 14, "B 2p": 4, "N 2p": 1, "the rest": 1}, "shares_of_the_lowest_empty_state_percent": {"C 2p": 70, "N 2p": 29, "the rest": 1}}, "structure": {"cell": {"a": 7.057, "b": 8.482, "c": 9.047, "alpha": 68.12, "beta": 83.23, "gamma": 74.91}, "sites": [["C", "2i", 0.0145, 0.047, 0.2958], ["C", "2i", 0.0545, 0.8673, 0.3643], ["C", "2i", 0.0803, 0.3851, 0.8771], ["C", "2i", 0.1709, 0.1232, 0.2879], ["C", "2i", 0.2387, 0.7675, 0.4219], ["C", "2i", 0.2865, 0.3474, 0.8864], ["C", "2i", 0.2987, 0.0343, 0.9743], ["C", "2i", 0.3557, 0.0231, 0.3456], ["C", "2i", 0.3713, 0.4927, 0.8432], ["C", "2i", 0.3939, 0.1748, 0.9408], ["C", "2i", 0.3942, 0.8412, 0.414], ["C", "2i", 0.4, 0.8657, 0.0324], ["H", "2i", 0.1305, 0.8756, 0.7456], ["H", "2i", 0.1491, 0.264, 0.2363], ["H", "2i", 0.1439, 0.066, 0.9503], ["H", "2i", 0.3285, 0.7598, 0.0559], ["H", "2i", 0.4714, 0.089, 0.3359], ["H", "2i", 0.4634, 0.238, 0.54], ["B", "2i", 0.0416, 0.5911, 0.4686], ["O", "2i", 0.0707, 0.2414, 0.6072], ["O", "2i", 0.2324, 0.5945, 0.4881], ["N", "2i", 0.089, 0.5881, 0.1273], ["N", "2i", 0.436, 0.6145, 0.8059]], "relaxed_in": "r²SCAN+rVV10", "starting_structure": "a measured one from the Crystallography Open Database"}, "ground_state": {"method": "r²SCAN+rVV10", "program": "our DFT code", "energy_above_hull_meV_per_atom": 396, "magnetic_order": "none"}, "notes_on_the_results": {"notes": ["The remaining notes are on the crystal's structure and ground state.", "Its volume ends 6% smaller than in the measured structure from which it began. The calculation leaves out thermal and zero-point expansion.", "In our tests on crystals of molecules, so narrow a gap in r²SCAN+rVV10 was typically 25 to 40% narrower than HSE06's, which may itself be too narrow."]}, "run_times": {"this_property": ["Our DFT code, r²SCAN+rVV10 single point with density of states (46 atoms, 80 k-points, 448-point k-mesh for the density of states): 1.9 min on 16 vCPUs (AMD EPYC)."]}}